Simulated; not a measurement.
{"formula": "TbPO4", "space_group": "I4_1/amd", "property": "the optical frequencies, with the atoms that move in each", "method": {"name": "lattice dynamics at Γ, starting from the crystal as relaxed in revPBE+D3", "program": "our DFT code", "run_in": "revPBE+D3", "as_run": ["Our DFT code calculated the vibrations at Γ by perturbation theory in revPBE+D3, for the relaxed crystal."], "in_general": "The harmonic frequencies at the zone centre of the primitive cell are calculated in the ground state's own method and magnetic order, for a metal or an insulator. They leave out the longitudinal shift, anharmonicity and the rest of the zone, so they can't show that a crystal is stable. Against 15 or more crystals' measurements, r²SCAN's and HSE06's highest frequency was typically 2 or 3% off, more if soft. Our DFT code gives the force constants, or VASP the forces on displaced atoms, from which our own scripts take them. The scripts impose the crystal's symmetry and the acoustic sum rule, and find the modes.", "caveats": ["Our PAW files hold the 4f electrons of Tb in the core, as those of a trivalent ion, so its 4f moments and levels are left out unless a method treats that shell by name."]}, "notes": ["Our DFT code calculated the vibrations at Γ by perturbation theory in revPBE+D3, for the relaxed crystal."], "structure": {"origin_choice": 2, "cell": {"a": 6.94, "c": 6.079}, "sites": [["Tb", "4a", 0, 0.75, 0.125], ["P", "4b", 0, 0.25, 0.375], ["O", "16h", 0, 0.0747, 0.2159]], "relaxed_in": "revPBE+D3", "starting_structure": "a measured one from the Crystallography Open Database"}, "values": {"lowest_optical_vibration_at_Γ_in_cm⁻¹": 98, "highest_vibration_at_Γ_without_the_longitudinal_shift_in_cm⁻¹": 1025}, "notes_on_the_results": {"notes": ["Optical vibrations at Γ in cm⁻¹, each with the element that has the largest share of its kinetic energy: 98 (100% O), 127 (×2, 67% Tb), 138 (93% Tb), 175 (×2, 69% O), 192 (×2, 50% O), 214 (100% O), 259 (54% O), 290 (×2, 72% O), 293 (66% O), 308 (100% O), 322 (×2, 95% O), 395 (100% O), 464 (100% O), 493 (×2, 71% O), 535 (100% O), 548 (×2, 78% O), 605 (65% O), 626 (70% O), 954 (100% O), 959 (×2, 59% O), 966 (100% O), 985 (×2, 59% O), 1024 (55% O), 1025 (60% O). In a polar crystal these are the transverse frequencies.", "Each element's frequency in cm⁻¹, if one of its atoms moved in every primitive cell, all in step, with the other atoms held, as a root mean square over sites and directions: Tb 153, P 711 and O 574. The root mean square of all the frequencies at Γ, with the three acoustic ones as zero, is 555 cm⁻¹."]}, "run_times": {"this_calculation": ["Our DFT code, revPBE+D3 DFPT Γ-point phonons with their ground state (12 atoms, 4×4×4 k-mesh): 94 s on 4 vCPUs (AMD EPYC)."]}}